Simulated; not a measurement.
{"formula": "PrNb3O9", "space_group": "P2_1/c", "property": "effective masses", "method": {"name": "r²SCAN without spin–orbit coupling or phonons, as the bare bands' conductivity masses, averaged over each edge's carriers at 300 K", "program": "Our DFT code and BoltzTraP2 26.3.1"}, "notes": ["A carrier's mass is the harmonic mean over directions.", "The distance to the next band is the least at one k-point, among the states within 0.1 eV of the edge.", "Real 4f levels, which are left out, can lie within the gap, and then take the place of a band edge.", "Coordinates of k are in the reciprocal axes of the conventional cell.", "The remaining notes are on the crystal's structure and ground state.", "Pr is calculated as trivalent, with its 4f electrons held in the core, so their moment and levels are left out. Its PAW file is pslibrary's, regenerated with an added f projector that was set by agreement with VASP.", "Pr's filled 4f level can really lie above the anions' bands, and narrow the gap greatly.", "The gap in r²SCAN is usually too narrow, unless a real 4f level lies inside it."], "caution": "Some of these results are doubtful; see the notes after them.", "structure": {"cell": {"a": 5.404, "b": 7.645, "c": 16.4, "beta": 92.13}, "sites": [["Pr", "4e", 0.032, 0.2499, 0.4675], ["Nb", "4e", 0.0078, 0.0294, 0.2487], ["Nb", "4e", 0.4726, 0.0178, 0.6003], ["Nb", "4e", 0.4797, -0.0015, 0.1007], ["O", "4e", 0.0947, 0.2451, 0.7418], ["O", "4e", 0.1516, 0.5516, 0.6437], ["O", "4e", 0.1559, 0.5588, 0.1438], ["O", "4e", 0.2667, 0.5367, 0.4827], ["O", "4e", 0.2671, 0.5351, 0.983], ["O", "4e", 0.315, 0.5483, 0.8112], ["O", "4e", 0.3193, 0.5529, 0.3101], ["O", "4e", 0.3549, 0.2488, 0.0814], ["O", "4e", 0.4439, 0.2488, 0.9045]], "relaxed_in": "r²SCAN", "starting_structure": "a measured one from the Crystallography Open Database"}, "values": {"electron_mass_mₑ": 1.6, "electron_masses_by_direction_mₑ": {"along b": 1.1, "at 20° from c": 1.5, "at 20° from the normal to the bc plane": 3.4}, "electron_density_of_states_mass_mₑ": 1.6, "effective_density_of_conduction_states_at_300_K_per_cm3": 5.3e+19, "conduction_bottom_at": "Γ", "distance_to_the_next_conduction_band_eV": 0.0, "hole_mass_mₑ": 7.5, "hole_masses_by_direction_mₑ": {"along b": 5.7, "at 28° from the normal to the bc plane": 8.3, "at 10° from [10−1]": 9.5}, "hole_density_of_states_mass_mₑ": 15, "effective_density_of_valence_states_at_300_K_per_cm3": 1.4e+21, "valence_top_at": "near k = (0.13, 0.31, −0.35)", "distance_to_the_next_valence_band_eV": 0.0}, "ground_state": {"method": "r²SCAN", "program": "our DFT code", "energy_above_hull_meV_per_atom": 0, "magnetic_order_without_4f_moments": "none"}, "notes_on_the_results": {"on_the_method": {"known_error": "We have no test on bands as narrow as its holes', whose masses depend strongly on the functional, and whose real carriers often hop as small polarons."}}, "run_times": {"this_property": ["Our DFT code, r²SCAN single point with band energies, 7 runs (52 atoms, 12 k-points): from 13 s (bands at 1 k-point) to 4.0 min (bands at 320 k-points) on 16 vCPUs (Intel Xeon), summing to 12 min.", "BoltzTraP2, band interpolation and Boltzmann transport (52 atoms, 25 bands, 486 irreducible k-points): 19 s on 4 vCPUs (AMD EPYC).", "Together these used 3.1 vCPU-hours."]}}